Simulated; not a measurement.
{"formula": "Mg5CuAu4", "space_group": "P4/mmm", "property": "electric field gradients and quadrupole couplings", "method": {"name": "r²SCAN", "program": "dft", "known_error": "In our tests on 74 crystals, 83 quadrupole couplings of various elements lay typically 10% from the measured ones, and within 25% four times in five, though small ones can be far off."}, "notes": ["Spin–orbit coupling is left out, which can move the gradients at and beside Au. In our tests it moved some heavy elements' by next to nothing, and Bi's in Bi₂Se₃ by over half."], "caution": "Some of these results are doubtful; see the notes after them.", "structure": {"cell": {"a": 3.254, "c": 16.107}, "sites": [["Mg", "1a", 0, 0, 0], ["Mg", "2g", 0, 0, 0.2046], ["Mg", "2g", 0, 0, 0.4066], ["Cu", "1d", 0.5, 0.5, 0.5], ["Au", "2h", 0.5, 0.5, 0.1027], ["Au", "2h", 0.5, 0.5, 0.3078]], "relaxed_in": "r²SCAN", "starting_structure": "a calculated one from the Alexandria database"}, "values": {"sites": null}, "ground_state": {"method": "r²SCAN", "program": "dft", "energy_above_hull_meV_per_atom": 25, "magnetic_order": "none"}, "notes_on_the_results": {"notes": ["The gradients are for atoms at rest. Vzz is the tensor's principal value of largest size, in 10²¹ V/m², and η its asymmetry. C_Q is the size of eQVzz/h, for ¹⁹⁷Au, which has spin 3/2 and Q = +547 mb (Stone, IAEA, INDC(NDS)-0833, 2021). A site's number counts its element's sites in the structure's order. None is given as a value, since a gradient at Au didn't settle.", "The gradient at Au1 didn't settle, since its Vzz of about +0.89 changes by 0.39 on a coarser mesh of k-points.", "At Au2, Vzz = −2.21 along c (towards a neighbouring Cu) and η = 0, so ¹⁹⁷Au has C_Q = 29.3 MHz and its NQR line at 14.6 MHz. A coarser mesh of k-points changes it by 12%.", "By Löwdin's projections, Au2's d orbitals hold 9.83 electrons, and dxy + dx²−y² − (dxz + dyz)/2 − dz² is 0.00, with z along the axis of Vzz. These counts move charge from anions to cations, so they compare only between sites with like neighbours, and to about 0.03 electron. A positive imbalance makes Vzz more positive, but uneven p orbitals, which aren't counted, often outweigh it.", "Vzz at other sites: Mg1 −0.01, Mg2 +0.03, Mg3 −0.07, Cu −0.07. Vzz at Cu is unsure, since it changes much with the k-points.", "At another element's site that isn't called unsure, a coarser mesh of k-points may change the gradient by up to a quarter, or by 0.04 × 10²¹ V/m² where it is small."]}, "run_times": {"this_property": ["r²SCAN single point with electric field gradients, 2 runs (10 atoms, 800 eV cutoff): 22 s (1,176 k-points) and 47 s (2,352 k-points) on 16 vCPUs (AMD EPYC).", "r²SCAN single point (10 atoms, 484 k-points): 24 s on 4 vCPUs (AMD EPYC).", "Together these used 20 vCPU-minutes."]}}